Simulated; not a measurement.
{"material": "amorphous SiO₂/largely crystalline HfO₂ with an oxide layer of 50% Sc and 50% W", "family": "dipole layers between amorphous silica and largely crystalline hafnia", "design": {"dopant": "W", "codopant": "Sc", "share": 50}, "added_cations_1e14_per_cm2": {"Sc": 3.63, "W": 3.63}, "method": "Learned potentials made this structure. NEP89 quenched the two films, and PET-MAD relaxed them, and then, with every mass set to 25 u, melted the middle of the stack at 5000 K, held it at 3200 K for 4.5 ps, cooled it to 1400 K in 9 ps and then to 100 K, and relaxed it. r²SCAN at 500 eV (PAW, Γ point, dipole correction) then relaxed it for up to 12 steps, towards 0.12 eV/Å. Atoms tagged 0 stayed where the potentials put them, and those tagged 2 moved as one body. The undoped stacks' and crystalline oxides' values were calculated beforehand in the DFT code, with the same PAW files. A threshold shift is the vacuum step of a blank, which is the same stack with a layer of HfO₂, less this stack's.", "check_against_measurements": "This method missed its check: for six elements, differences between mean shifts were 0.32 V off, where 0.25 was allowed and predicting no change gives 0.44. That supports a large change's direction, and not its size. The other quantities are unchecked. Measured with Sc alone, in other stacks: −0.05 V for a whole film of its oxide, with fixed charge taken out (Adachi et al., ECS Transactions 11(4), 157, 2007). No measured shift was compared for W.", "limits": "There is no silicon channel, gate metal or fixed charge, and the layer was put at the interface by hand. The potentials have no explicit long-range electrostatics. PET-MAD's energies favour large dipoles more than r²SCAN's do, so it probably exaggerates differences between layers. The slab's free faces can set its gap. The melt's height is fixed by an assumed volume for each oxide, which the added thickness mostly repeats.", "note": "This is one small glass. Its step scatters from glass to glass by 0.6 to 1.2 V, depending on the layer, so only the mean of many is a prediction. A state's shares are as the DFT code divides it among the atoms, and another division would give other shares.", "zero_of_the_shifts": "The blank only adds HfO₂ to HfO₂, which should shift nothing, yet its vacuum step lies 0.26 ± 0.05 V from that of the stack with no layer, for an unknown cause. So the zero of these shifts is unsure by about that much, and those from the blank were mostly more negative than the measured ones. This layer's mean shift is negative from the blank and positive from the stack with no layer, so the calculation doesn't show which way it moves a threshold.", "threshold_shift_of_all_cells_V": {"mean": -0.121, "standard_error": 0.074, "cells": 128, "mean_from_the_stack_with_no_layer": 0.144}, "r2SCAN": {"vacuum_step_hafnia_less_silica_eV": -1.227, "slab_gap_eV": 3.404, "highest_filled_state_shares": {"O": 0.95, "Si": 0.0, "Hf": 0.05, "W": 0.0, "Sc": 0.0}, "lowest_empty_state_shares": {"O": 0.39, "Si": 0.02, "Hf": 0.02, "W": 0.56, "Sc": 0.01}, "threshold_shift_V": -0.634, "largest_force_left_eV_per_angstrom": 0.093, "dopants": {"Sc": {"effective_coordination_number": 4.7, "oxygen_bond_angstrom": 2.061, "share_of_its_oxygens_on_Si": 0.14, "share_of_its_oxygens_on_Hf": 0.81}, "W": {"effective_coordination_number": 4.35, "oxygen_bond_angstrom": 1.816, "share_of_its_oxygens_on_Si": 0.22, "share_of_its_oxygens_on_Hf": 0.5}}, "Si_O_Si_bridges": 44, "oxygens_on_one_Si": 8, "O_O_bonds": 0}, "structure_from_the_learned_potentials": {"cell_angstrom": [10.5, 10.5, 29.0], "elements": "O O O O Si O Si O O O O O Si O O Si Si Si O Si Si O O O Si O Si O O Si O O O Si O O O O O Si Si O O Si O O O O O Si Si O O O O O O Si Si O Si O O O Si Si O O Si O O Si O Hf Hf O O O O O O O O O O O O Hf O O Hf Hf O O O Hf Hf O O Hf O Hf Hf O Hf Hf Hf Hf O O Hf O Hf O O O O O O O O O O Hf O O O O Hf Hf Hf Hf O O O O Hf O Hf O O Hf O O W Sc O W O O O O O O O Sc O Sc Sc O O O O W O O O O W O", "tags": "01001111001000010100011011110001001000001110110010001011111100011010110121211222221112211222122211121112112111222212111121112122211212222221211111111111111111111111111111", "positions_angstrom": [[7.958, 3.794, 7.38], [6.269, 8.694, 9.772], [5.118, 6.359, 5.08], [9.864, 5.05, 5.829], [2.871, 9.718, 9.297], [0.786, 2.834, 9.475], [3.194, 4.684, 10.678], [6.875, 10.19, 11.971], [9.252, 0.925, 7.531], [0.346, 1.408, 5.398], [4.728, 4.488, 11.16], [6.62, 9.999, 7.394], [1.799, 3.466, 8.342], [5.679, 4.941, 7.169], [5.818, 0.955, 5.221], [0.769, 8.782, 13.756], [1.825, 1.175, 6.076], [6.06, 8.893, 11.386], [1.164, 7.209, 6.287], [4.845, 2.131, 5.772], [5.746, 4.946, 5.536], [6.423, 3.618, 9.415], [6.537, 2.363, 11.612], [1.703, 10.051, 6.081], [1.021, 1.369, 10.159], [4.573, 9.186, 11.814], [7.792, 6.422, 11.621], [7.229, 4.921, 11.54], [5.318, 7.782, 7.41], [0.31, 5.913, 6.861], [3.46, 8.271, 5.735], [2.333, 3.781, 11.689], [8.858, 8.914, 8.56], [5.643, 9.071, 8.343], [2.491, 8.854, 10.622], [2.117, 8.838, 8.16], [7.311, 4.863, 5.071], [4.976, 3.59, 5.02], [1.847, 2.175, 7.364], [2.095, 8.552, 6.562], [9.51, 7.507, 9.173], [9.406, 0.504, 15.424], [8.019, 0.786, 9.946], [9.296, 1.217, 5.902], [10.186, 9.861, 13.146], [3.088, 4.031, 9.175], [4.357, 10.012, 8.661], [9.771, 6.56, 7.886], [8.478, 6.817, 10.227], [6.4, 3.652, 7.853], [5.002, 7.804, 5.81], [8.697, 2.614, 5.326], [0.376, 7.551, 10.026], [8.28, 0.032, 5.352], [10.466, 0.221, 9.719], [8.693, 1.341, 12.648], [2.585, 6.201, 10.78], [9.074, 0.054, 8.899], [7.571, 1.074, 11.505], [1.112, 7.667, 12.573], [6.719, 10.214, 5.757], [3.318, 1.574, 5.498], [5.481, 2.404, 7.282], [1.059, 1.595, 11.758], [9.722, 0.767, 13.79], [8.514, 4.124, 5.883], [2.442, 0.734, 9.677], [6.064, 8.851, 5.132], [6.196, 3.831, 10.97], [6.688, 7.529, 12.014], [1.253, 4.799, 7.593], [1.643, 7.531, 11.031], [6.286, 2.293, 22.157], [8.766, 9.281, 19.756], [7.75, 2.29, 23.549], [2.102, 6.162, 18.831], [10.052, 4.07, 12.121], [1.032, 5.793, 22.16], [1.033, 9.298, 22.156], [1.035, 2.296, 22.166], [9.008, 9.306, 21.959], [3.797, 7.547, 23.916], [7.604, 3.831, 19.673], [2.118, 9.021, 18.678], [5.166, 2.266, 18.526], [6.603, 4.038, 23.979], [3.76, 9.307, 21.96], [8.956, 9.073, 16.188], [10.087, 5.805, 18.302], [3.795, 4.045, 23.926], [5.173, 7.541, 22.45], [7.755, 5.79, 23.548], [7.329, 5.862, 18.277], [1.358, 7.546, 23.968], [9.011, 2.294, 21.967], [5.167, 0.543, 22.449], [5.637, 3.264, 14.969], [0.231, 2.036, 14.051], [10.017, 2.662, 18.028], [10.417, 0.546, 22.451], [7.702, 7.57, 20.093], [6.043, 4.198, 18.28], [3.697, 9.379, 19.892], [6.608, 7.541, 23.975], [3.692, 5.664, 19.902], [6.206, 0.477, 18.623], [7.755, 9.295, 23.545], [3.57, 2.28, 19.82], [10.186, 0.533, 20.148], [7.638, 0.424, 20.116], [2.505, 5.793, 23.545], [6.282, 9.292, 22.16], [2.504, 2.294, 23.554], [9.043, 4.045, 23.923], [4.821, 1.374, 14.041], [1.351, 0.543, 23.978], [2.083, 2.183, 18.36], [7.588, 9.159, 17.95], [2.433, 3.994, 20.033], [5.516, 0.473, 16.636], [9.042, 0.542, 23.924], [10.314, 7.704, 20.249], [4.948, 4.075, 20.286], [8.673, 5.651, 19.751], [6.6, 0.543, 23.974], [7.423, 9.524, 14.967], [3.793, 0.546, 23.922], [1.354, 4.047, 23.98], [10.42, 7.546, 22.447], [8.845, 2.215, 19.699], [0.737, 7.513, 18.534], [10.419, 4.043, 22.454], [4.871, 5.866, 18.309], [9.01, 5.796, 21.963], [9.047, 7.547, 23.916], [3.762, 5.791, 21.963], [2.504, 9.298, 23.544], [3.76, 2.298, 21.968], [5.167, 4.04, 22.454], [1.706, 4.388, 16.718], [6.284, 5.789, 22.164], [0.995, 4.039, 18.565], [4.664, 7.521, 20.334], [4.955, 0.523, 20.33], [8.25, 5.716, 14.654], [3.69, 10.242, 13.189], [6.958, 3.66, 16.572], [2.964, 4.7, 15.406], [0.018, 8.261, 15.128], [10.104, 9.227, 17.958], [10.123, 4.003, 20.273], [3.223, 6.379, 15.467], [4.858, 9.354, 14.494], [8.202, 7.063, 15.818], [6.657, 5.003, 14.335], [1.149, 0.452, 18.76], [2.491, 0.538, 20.184], [8.612, 2.436, 16.369], [6.204, 7.515, 18.684], [7.84, 1.54, 17.937], [5.064, 9.256, 18.472], [9.241, 4.407, 15.252], [4.387, 3.895, 16.457], [5.996, 0.152, 14.998], [8.757, 6.36, 12.996], [2.095, 9.626, 14.032], [7.128, 1.781, 14.892], [4.049, 4.04, 14.006], [0.901, 3.288, 12.774], [1.5, 4.39, 14.118]]}, "structure_after_r2SCAN": {"cell_angstrom": [10.5, 10.5, 29.0], "elements": "O O O O Si O Si O O O O O Si O O Si Si Si O Si Si O O O Si O Si O O Si O O O Si O O O O O Si Si O O Si O O O O O Si Si O O O O O O Si Si O Si O O O Si Si O O Si O O Si O Hf Hf O O O O O O O O O O O O Hf O O Hf Hf O O O Hf Hf O O Hf O Hf Hf O Hf Hf Hf Hf O O Hf O Hf O O O O O O O O O O Hf O O O O Hf Hf Hf Hf O O O O Hf O Hf O O Hf O O W Sc O W O O O O O O O Sc O Sc Sc O O O O W O O O O W O", "tags": "01001111001000010100011011110001001000001110110010001011111100011010110121211222221112211222122211121112112111222212111121112122211212222221211111111111111111111111111111", "positions_angstrom": [[7.958, 3.794, 7.38], [6.371, 8.716, 9.719], [5.118, 6.359, 5.08], [9.864, 5.05, 5.829], [2.89, 9.685, 9.317], [0.794, 2.818, 9.476], [3.205, 4.632, 10.628], [6.935, 10.154, 12.031], [9.252, 0.925, 7.531], [0.346, 1.408, 5.398], [4.718, 4.389, 11.135], [6.62, 9.999, 7.394], [1.799, 3.466, 8.342], [5.679, 4.941, 7.169], [5.818, 0.955, 5.221], [0.846, 8.575, 13.664], [1.825, 1.175, 6.076], [6.05, 8.955, 11.3], [1.164, 7.209, 6.287], [4.845, 2.131, 5.772], [5.746, 4.946, 5.536], [6.438, 3.525, 9.411], [6.616, 2.356, 11.665], [1.703, 10.051, 6.081], [1.037, 1.339, 10.131], [4.58, 9.521, 11.416], [7.697, 6.453, 11.582], [7.178, 4.941, 11.466], [5.318, 7.782, 7.41], [0.31, 5.913, 6.861], [3.46, 8.271, 5.735], [2.266, 3.791, 11.616], [8.858, 8.914, 8.56], [5.643, 9.071, 8.343], [2.435, 8.819, 10.631], [2.117, 8.838, 8.16], [7.311, 4.863, 5.071], [4.976, 3.59, 5.02], [1.847, 2.175, 7.364], [2.095, 8.552, 6.562], [9.486, 7.5, 9.168], [9.446, 0.19, 15.221], [7.961, 0.748, 9.909], [9.296, 1.217, 5.902], [10.312, 9.666, 12.975], [3.124, 3.976, 9.129], [4.357, 10.012, 8.661], [9.771, 6.56, 7.886], [8.426, 6.854, 10.213], [6.4, 3.652, 7.853], [5.002, 7.804, 5.81], [8.697, 2.614, 5.326], [0.358, 7.488, 10.008], [8.28, 0.032, 5.352], [10.431, 0.232, 9.73], [8.871, 1.215, 12.483], [2.649, 6.168, 10.641], [9.056, 0.045, 8.887], [7.616, 1.036, 11.486], [1.196, 7.445, 12.519], [6.719, 10.214, 5.757], [3.318, 1.574, 5.498], [5.481, 2.404, 7.282], [1.178, 1.505, 11.735], [9.846, 0.562, 13.634], [8.514, 4.124, 5.883], [2.434, 0.702, 9.624], [6.064, 8.851, 5.132], [6.202, 3.784, 10.953], [6.546, 7.536, 11.947], [1.253, 4.799, 7.593], [1.654, 7.436, 10.96], [6.362, 1.697, 21.875], [8.841, 8.732, 19.512], [7.827, 1.695, 23.268], [2.119, 5.617, 18.698], [10.013, 3.934, 12.142], [1.109, 5.198, 21.878], [1.11, 8.702, 21.875], [1.112, 1.701, 21.885], [9.085, 8.711, 21.677], [3.874, 6.951, 23.634], [7.684, 3.257, 19.423], [2.193, 8.405, 18.421], [5.21, 1.674, 18.213], [6.68, 3.443, 23.697], [3.837, 8.712, 21.679], [8.987, 8.753, 16.008], [10.148, 5.221, 18.02], [3.872, 3.449, 23.645], [5.25, 6.946, 22.168], [7.832, 5.194, 23.267], [7.399, 5.274, 18.02], [1.435, 6.95, 23.687], [9.088, 1.698, 21.686], [5.244, -0.052, 22.167], [5.664, 2.89, 14.715], [0.299, 1.853, 14.007], [10.05, 2.182, 17.752], [10.494, -0.049, 22.17], [7.769, 7.009, 19.797], [6.107, 3.626, 18.05], [3.782, 8.776, 19.605], [6.685, 6.946, 23.693], [3.764, 5.086, 19.639], [6.278, -0.097, 18.321], [7.832, 8.699, 23.264], [3.636, 1.673, 19.537], [10.266, -0.029, 19.89], [7.702, -0.123, 19.842], [2.582, 5.198, 23.264], [6.359, 8.697, 21.878], [2.58, 1.699, 23.272], [9.119, 3.45, 23.641], [4.766, 1.129, 13.92], [1.428, -0.052, 23.696], [2.105, 1.596, 18.114], [7.656, 8.682, 17.713], [2.534, 3.398, 19.771], [5.668, -0.134, 16.295], [9.119, -0.053, 23.642], [10.369, 7.107, 19.955], [5.029, 3.482, 20.002], [8.755, 5.092, 19.478], [6.676, -0.052, 23.693], [7.515, 9.096, 14.659], [3.87, -0.049, 23.641], [1.431, 3.452, 23.699], [10.497, 6.951, 22.165], [8.91, 1.64, 19.429], [0.783, 6.935, 18.23], [10.496, 3.447, 22.173], [4.935, 5.295, 18.052], [9.086, 5.2, 21.681], [9.124, 6.952, 23.634], [3.839, 5.196, 21.681], [2.581, 8.702, 23.262], [3.837, 1.703, 21.686], [5.244, 3.444, 22.172], [1.825, 3.905, 16.551], [6.361, 5.194, 21.882], [1.066, 3.468, 18.355], [4.768, 6.935, 20.055], [5.036, -0.071, 20.04], [8.262, 5.476, 14.525], [3.598, 10.197, 12.992], [7.0, 3.129, 16.314], [3.072, 4.406, 15.308], [0.06, 7.986, 14.972], [10.18, 8.738, 17.758], [10.203, 3.429, 20.018], [3.313, 6.078, 15.538], [4.929, 9.087, 13.952], [8.275, 6.737, 15.783], [6.663, 4.767, 14.272], [1.229, -0.179, 18.488], [2.578, -0.07, 19.903], [8.697, 2.026, 16.151], [6.277, 6.939, 18.395], [7.919, 0.995, 17.651], [5.132, 8.677, 18.172], [9.265, 4.144, 15.021], [4.458, 3.441, 16.247], [6.122, -0.242, 14.621], [8.676, 6.337, 12.928], [2.144, 9.435, 14.01], [7.155, 1.389, 14.533], [4.095, 3.848, 13.839], [0.907, 3.183, 12.744], [1.534, 4.259, 14.071]]}, "run_times": ["melt and quench of 2 cells with the learned potential PET-MAD, 64 runs (170 atoms): 4,254 to 5,451 s each on 4 vCPUs (AMD EPYC).", "r²SCAN relaxation, 128 runs (170 atoms): 150 to 1,060 s each on 16 vCPUs (AMD EPYC, Intel Xeon).", "HSE06 single point, 4 runs (170 atoms): 448 to 1,343 s each on 16 vCPUs (AMD EPYC, Intel Xeon)."]}